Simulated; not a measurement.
{"title": "On α-cristobalite SiO₂(101) with 4.9 F per nm², Sn(CH₃)₄ hands one CH₃ to one Si atom, and leaves with one of the surface's halogen atoms", "sort": "barrier of a ligand exchange", "process": "A model of a step in thermal atomic layer etching. Materials and reagents are varied systematically, so this pair needn't be a known or workable etch.", "equation": "F* + Sn(CH₃)₄ → CH₃* + SnF(CH₃)₃", "notation": "A star marks what is bound to the surface. Each gas is the one written molecule, though some would condense or form dimers, as those of Al and Ga do strongly.", "surface": "α-cristobalite SiO₂(101) with 4.9 F per nm². The reacting atom is one of the top Si atoms, chosen for its bonds to F. It starts with 3 O and 1 F as neighbours, of which 1 F is terminal. Only paths that hand the ligand to that atom were searched.", "series": [{"series": "On fluorides and fluorinated surfaces, Sn(CH₃)₄ hands one CH₃ to a metal atom, and leaves with one of the surface's halogen atoms", "what_changes": "the surface", "here": "α-cristobalite SiO₂(101) with 4.9 F per nm²"}, {"series": "On α-cristobalite SiO₂(101) with 4.9 F per nm², a reagent hands one CH₃ to one Si atom, and leaves with one of the surface's halogen atoms", "what_changes": "the reagent", "here": "Sn(CH₃)₄"}], "method": {"slab": "The slab was cut from the bulk crystal, with two sheets of tetrahedra. Its lowest layers are held at the bulk's places, and their cut bonds are capped with H. Its top was annealed with the learned potential PET-MAD-S 1.6, and r²SCAN+rVV10 then chose among several forms. For this record DFT relaxed all but the 40 held atoms of the slab's 104 (Si₃₂H₈O₅₆F₈), in a periodic cell of 12.86 by 12.86 Å at 99° (1.63 nm²) that is 25 Å high.", "dft": "Plane-wave PAW DFT, with a cutoff of 570 eV (around which the plane waves fade out), the Γ point alone, Gaussian smearing of 0.02 eV and a dipole correction. Each gas is one molecule in a box, at the same cutoff. Structures were converged on r²SCAN+rVV10's own forces, to 0.03 eV/Å unless a doubt says otherwise, by our optimiser, in which a learned potential only chooses the next point. Each energy is then a single point with a search for lower electronic states, magnetic ones included. The values in HSE06-D3(BJ), rev-vdW-DF2, RPBE and ωB97M-V are such single points on r²SCAN+rVV10's structures, and not those methods' own minima or saddles. RPBE has no dispersion term, so can put a state that dispersion binds, as it does a large adsorbed molecule, far too high.", "search": "Paths were searched with the potential PET-MAD (PET-MAD-S 1.6, learned from r²SCAN without spin), with D3(BJ) added. From 4 choices of reacting atoms it relaxed 224 poses with the bonds half made, tried to climb from 32 of them to saddles, and drove the bonds from 20 other starts, and found 18 paths, repeats included. 3 of the lowest paths were then tried in DFT. The record gives one that runs downhill from the gas if there is one, and otherwise the lowest, preferring those without side reactions. Each saddle has a negative curvature in DFT, and was followed down on both sides. A lower path, or another reaction altogether, may exist. Any barrier between the gas and the path's start wasn't searched for in DFT. Where a path's products lie above its saddle, it was ranked mostly by their energy in the potential. The potential also searched for deeper bound states, from about 30 starts in which the ligand had already passed. By the potential, none was deep enough for its rise to the products to exceed the path's largest.", "clusters": "A value “on a cluster” is the slab's in ωB97M-V, plus the named method's less ωB97M-V's on C4H15FO3SiSn, which is cut from each structure around the reacting atoms, with H on its 3 cut bonds. A gas is its own cluster. Those runs are the DFT code's, all-electron and scalar-relativistic, with the functionals in x2c-TZVPPall with added diffuse functions, and with no counterpoise correction. CCSD(T) is on restricted Hartree–Fock orbitals, with a frozen core and frozen natural orbitals, in x2c-TZVPPall, and MP2 adds the step to x2c-QZVPPall with diffuse functions, without extrapolating. Whatever the cluster leaves out, such as most of a molecule's binding by dispersion, stays the hybrid's. As a test of the cut, the change from r²SCAN+rVV10 to ωB97M-V in the barrier differs by 0.03 eV between cluster and slab, or 1% of that value.", "zero_point_terms": "They are harmonic, from the vibrations of 13 atoms at and around the reacting bonds, with all the others held. None is given for a value whose free molecule isn't wholly among those atoms.", "warnings": "The optimiser's points go through the program's interface for dynamics, which can warn of a trajectory's energy whenever the search jumps to an unrelated structure. A real change of electronic state at a given structure shows against its single point, and is then listed as a doubt."}, "known_errors": ["This sort missed our check against the temperatures at which chlorosilanes begin to exchange Cl for F on fluoride powders, which tests only an order. Over 14 cases, the path's highest point over the free reagent in r²SCAN+rVV10 put 16 of 22 like pairs (73%) in the measured order, where the mark was 75% and chance gives 50%. No other reagent or sort of surface was tested. Si(CH₃)₄, which doesn't react, lay above SiCl₄ on 5 of the 5 fluorides that have both values, where the mark was 5 of 6. No single step's measured barrier was found.", "A search with twice the effort and another seed led DFT to a highest saddle or a product over 0.1 eV lower in 8 of 28 repeated cases (by up to 1.19 eV), and to another sort of outcome in 3. On bare oxides alone, it found a lower one in 4 of 7. A finer k-mesh changed 14 cases' energies by 0.003 eV on average (0.4% of their mean size), and by at most 0.01.", "Molecules and crystals passed our check of the changes between like cases, against measured or tabulated enthalpies, which include the vibrations that these energies lack. r²SCAN+rVV10's mean errors, with their shares of the enthalpies' mean size, were 0.17 eV (5%) for 19 sublimations of halides, 0.10 eV (9%) for 13 gaseous dimers and adducts, 0.31 eV (33%) for 9 gas reactions that each exchange two to four F for Cl (half of it from InF₃ alone) and 0.33 eV (35%) for 4 reactions that form gaseous acetylacetonates. In the first two groups its values mostly lie above the enthalpies. On r²SCAN+rVV10's structures the four shares were 4, 8, 50 and 52% in HSE06-D3(BJ); 11, 10, 39 and 46% in rev-vdW-DF2; 43, 42, 41 and 53% in RPBE; 4, 5, 35 and 24% in ωB97M-V.", "Energies are electronic ones, extrapolated to no smearing, with no zero-point, thermal or entropy terms and no spin–orbit coupling. They hold for this slab and coverage, and the slab's size wasn't varied for this case."], "reacting_bonds": {"site_and_mechanism": "Sn goes to a terminal F of the same Si atom", "bonds_to_form": ["C106–Si82", "Sn105–F102"], "bonds_to_break": ["Sn105–C106"], "bonds_free_to_break_or_stay": ["F102–Si82"]}, "outcome": "One saddle was found on the path.", "values": [{"quantity": "barrier", "definition": "The energy of the saddle less that of the adsorbed complex. The path itself starts 0.07 eV above the latter, and no barrier between those two was calculated.", "eV": {"r²SCAN+rVV10": 1.77, "CCSD(T) on a cluster": 2.02, "HSE06-D3(BJ)": 1.87, "rev-vdW-DF2": 1.72, "RPBE": 1.91, "ωB97M-V": 1.83}, "agreement": "The slab's 4 methods with dispersion span 0.15 eV, or 8% of r²SCAN+rVV10's value.", "zero_point_term_to_add_eV": {"r²SCAN+rVV10": -0.03}}, {"quantity": "saddle's energy from the gas", "definition": "The energy of the saddle less that of the reactants apart. It's negative where the saddle lies below the gas's level.", "eV": {"r²SCAN+rVV10": 1.35, "CCSD(T) on a cluster": 1.61, "HSE06-D3(BJ)": 1.41, "rev-vdW-DF2": 1.38, "RPBE": 2.28, "ωB97M-V": 1.4}, "agreement": "The slab's 4 methods with dispersion agree on the sign, and span 0.06 eV, or 4% of r²SCAN+rVV10's value. RPBE, without dispersion, has the same sign as r²SCAN+rVV10."}, {"quantity": "reverse barrier", "definition": "The energy of the saddle less that of the path's end.", "eV": {"r²SCAN+rVV10": 1.69, "CCSD(T) on a cluster": 1.82, "HSE06-D3(BJ)": 1.73, "rev-vdW-DF2": 1.65, "RPBE": 1.76, "ωB97M-V": 1.72}, "agreement": "The slab's 4 methods with dispersion span 0.08 eV, or 5% of r²SCAN+rVV10's value.", "zero_point_term_to_add_eV": {"r²SCAN+rVV10": -0.03}}, {"quantity": "largest rise", "definition": "Each method's own largest rise from one state to a later one, between the reactants and the products, among the states that it calculated. In r²SCAN+rVV10 it's from the adsorbed complex to the saddle.", "eV": {"r²SCAN+rVV10": 1.77, "CCSD(T) on a cluster": 2.02, "HSE06-D3(BJ)": 1.87, "rev-vdW-DF2": 1.72, "RPBE": 2.28, "ωB97M-V": 1.83}, "agreement": "The slab's 4 methods with dispersion span 0.15 eV, or 8% of r²SCAN+rVV10's value.", "zero_point_term_to_add_eV": {"r²SCAN+rVV10": -0.03}}, {"quantity": "adsorption energy", "definition": "The energy of the adsorbed complex less that of the reactants apart. It's negative where the gas binds, before it reacts. Only places near the reacting sites were searched.", "eV": {"r²SCAN+rVV10": -0.42, "CCSD(T) on a cluster": -0.42, "HSE06-D3(BJ)": -0.46, "rev-vdW-DF2": -0.33, "RPBE": 0.36, "ωB97M-V": -0.43}, "agreement": "The slab's 4 methods with dispersion agree on the sign, and span 0.13 eV, or 31% of r²SCAN+rVV10's value. RPBE, without dispersion, has the opposite sign to r²SCAN+rVV10."}, {"quantity": "reaction energy", "definition": "The energy of the products apart less that of the reactants apart. It's negative where the step releases energy. The surface after was relaxed from this path's end, and may not be in its lowest form.", "eV": {"r²SCAN+rVV10": 0.24, "CCSD(T) on a cluster": 0.37, "HSE06-D3(BJ)": 0.24, "rev-vdW-DF2": 0.17, "RPBE": 0.2, "ωB97M-V": 0.26}, "agreement": "The slab's 4 methods with dispersion agree on the sign, and span 0.09 eV, or 38% of r²SCAN+rVV10's value. RPBE, without dispersion, has the same sign as r²SCAN+rVV10."}, {"quantity": "reaction energy before anything leaves", "definition": "The energy of the path's end less that of the reactants apart.", "eV": {"r²SCAN+rVV10": -0.34, "CCSD(T) on a cluster": -0.21, "HSE06-D3(BJ)": -0.32, "rev-vdW-DF2": -0.27, "RPBE": 0.52, "ωB97M-V": -0.32}, "agreement": "The slab's 4 methods with dispersion agree on the sign, and span 0.07 eV, or 21% of r²SCAN+rVV10's value. RPBE, without dispersion, has the opposite sign to r²SCAN+rVV10."}, {"quantity": "desorption energy of what leaves", "definition": "The energy of the products apart less that of the path's end. It includes the surface's relaxation afterwards, and no barrier to it was searched for.", "eV": {"r²SCAN+rVV10": 0.58, "CCSD(T) on a cluster": 0.58, "HSE06-D3(BJ)": 0.56, "rev-vdW-DF2": 0.44, "RPBE": -0.32, "ωB97M-V": 0.58}, "agreement": "The slab's 4 methods with dispersion agree on the sign, and span 0.14 eV, or 24% of r²SCAN+rVV10's value. RPBE, without dispersion, has the opposite sign to r²SCAN+rVV10."}], "notes": ["No rate is given, since the barrier or the vibrations that were calculated don't support one."], "states": {"about": "All of these are r²SCAN+rVV10's, unless a key names another method. An atom's number is its place in the cell, and a bonded neighbour is any atom within about 1.3 times the sum of the covalent radii, which at a saddle can be a mere contact. Energies count from the surface before the step, with any arriving gas far away. An imaginary wavenumber is from DFT's curvature along a direction that the optimiser's model gave, so its size is a lower limit. Stiff vibrations are the harmonic ones above 1300 cm⁻¹, of the atoms around the reacting bonds alone. A slab's gap and edges are those of the whole thin slab at its k-points, surface states and underside included, so they aren't the material's own. Where a molecule has no bound empty level, its LUMO is a state of its box. The dipole is the whole cell's, and is positive where its positive end is on top.", "in_order": [{"state": "the surface before the step", "is": "a minimum", "lengths_Å": {"F102–Si82": 1.57}, "bonded_neighbours_Å": {"Si82": "F102 1.57, O86 1.61, O80 1.61, O58 1.62", "F102": "Si82 1.57"}, "bader_charges_e": {"Si82": 3.37, "F102": -0.86}, "gap_eV": {"r²SCAN+rVV10": 7.07, "HSE06-D3(BJ)": 8.23}, "band_edges_from_the_vacuum_eV": {"r²SCAN+rVV10": {"highest_filled": -9.39, "lowest_empty": -2.32}, "HSE06-D3(BJ)": {"highest_filled": -10.29, "lowest_empty": -2.06}}, "dipole_e_Å": -1.07}, {"state": "the arriving gas", "is": "a molecule of SnC₄H₁₂", "lengths_Å": {"Sn105–C106": 2.15}, "stiff_vibrations_per_cm": [1458, 1458, 3037, 3126, 3127], "bonded_neighbours_Å": {"Sn105": "C114 2.15, C118 2.15, C110 2.15, C106 2.15", "C106": "H107 1.09, H108 1.09, H109 1.09, Sn105 2.15"}, "bader_charges_e": {"Sn105": 1.61, "C106": -0.39}, "homo_lumo_gap_eV": {"r²SCAN+rVV10": 6.35, "HSE06-D3(BJ)": 6.59}}, {"state": "the adsorbed complex", "is": "a minimum off the path, the lowest that was found with the gas whole, which may lie at another site", "energy_eV": -0.42, "lengths_Å": {"Sn105–C106": 2.16, "H107–O86": 2.64, "H117–Si82": 3.18}, "stiff_vibrations_per_cm": [1449, 1457, 3037, 3122, 3135], "bonded_neighbours_Å": {"Si82": "F102 1.57, O86 1.61, O80 1.61, O58 1.62", "O86": "Si82 1.61, Si62 1.61", "Sn105": "C110 2.15, C118 2.15, C114 2.16, C106 2.16", "C106": "H107 1.09, H109 1.09, H108 1.09, Sn105 2.16", "H107": "C106 1.09", "H117": "C114 1.09"}, "bader_charges_e": {"Si82": 3.37, "O86": -1.68, "Sn105": 1.61, "C106": -0.39, "H107": -0.02, "H117": -0.02, "sum over the atoms from the gas": 0.03}, "gap_eV": {"r²SCAN+rVV10": 4.56, "HSE06-D3(BJ)": 5.37}, "dipole_e_Å": -0.97}, {"state": "the path's start", "is": "a minimum", "energy_eV": -0.35, "lengths_Å": {"C106–Si82": 3.89, "Sn105–F102": 3.49, "Sn105–C106": 2.16, "F102–Si82": 1.57}}, {"state": "the saddle", "is": "a saddle", "energy_eV": 1.35, "lengths_Å": {"C106–Si82": 2.05, "Sn105–F102": 2.41, "Sn105–C106": 2.49, "F102–Si82": 1.67}, "angles_deg": {"Sn105–C106–Si82": 94, "F102–Si82–C106": 89, "C106–Sn105–F102": 65, "Si82–F102–Sn105": 108}, "imaginary_wavenumber_per_cm": 84, "stiff_vibrations_per_cm": [1436, 1467, 2963, 3040, 3043], "bonded_neighbours_Å": {"Si82": "O80 1.65, O86 1.66, O58 1.73, F102 1.67, C106 2.05", "F102": "Si82 1.67, Sn105 2.41", "Sn105": "C110 2.12, C118 2.13, C114 2.15, C106 2.49, F102 2.41", "C106": "H109 1.10, H108 1.10, H107 1.10, Si82 2.05, Sn105 2.49"}, "bader_charges_e": {"Si82": 3.32, "F102": -0.89, "Sn105": 1.75, "C106": -0.72}, "gap_eV": {"r²SCAN+rVV10": 5.31, "HSE06-D3(BJ)": 6.14}, "dipole_e_Å": 0.2}, {"state": "the path's end", "is": "a minimum", "energy_eV": -0.34, "lengths_Å": {"C106–Si82": 1.83, "Sn105–F102": 1.96, "Sn105–C106": 4.85, "F102–Si82": 4.74}, "stiff_vibrations_per_cm": [1446, 1449, 3024, 3104, 3115], "bonded_neighbours_Å": {"Si82": "O80 1.63, O86 1.63, O58 1.64, C106 1.83", "F102": "Sn105 1.96", "Sn105": "F102 1.96, C114 2.14, C110 2.14, C118 2.14", "C106": "H109 1.09, H108 1.09, H107 1.09, Si82 1.83"}, "bader_charges_e": {"Si82": 3.25, "F102": -0.77, "Sn105": 1.83, "C106": -0.82}, "gap_eV": {"r²SCAN+rVV10": 5.61, "HSE06-D3(BJ)": 6.43}, "dipole_e_Å": -0.19}, {"state": "the surface after the step", "is": "a minimum", "lengths_Å": {"C106–Si82": 1.83}, "stiff_vibrations_per_cm": [1441, 1447, 3037, 3118, 3123], "bonded_neighbours_Å": {"Si82": "O86 1.63, O80 1.63, O58 1.64, C106 1.83", "C106": "H109 1.09, H107 1.09, H108 1.09, Si82 1.83"}, "bader_charges_e": {"Si82": 3.26, "C106": -0.81}, "gap_eV": {"r²SCAN+rVV10": 6.92, "HSE06-D3(BJ)": 7.94}, "band_edges_from_the_vacuum_eV": {"r²SCAN+rVV10": {"highest_filled": -8.91, "lowest_empty": -1.99}, "HSE06-D3(BJ)": {"highest_filled": -9.69, "lowest_empty": -1.74}}, "dipole_e_Å": -0.76}, {"state": "the leaving gas", "is": "a molecule of SnC₃H₉F", "lengths_Å": {"Sn105–F102": 1.95}, "bonded_neighbours_Å": {"F102": "Sn105 1.95", "Sn105": "F102 1.95, C110 2.14, C118 2.14, C114 2.14"}, "bader_charges_e": {"F102": -0.76, "Sn105": 1.84}, "homo_lumo_gap_eV": {"r²SCAN+rVV10": 6.48, "HSE06-D3(BJ)": 6.86}}]}, "structures": {"about": "Positions in Å of the reacting groups and the atoms that hold them, with the vacuum along +z. The minima and saddles are r²SCAN+rVV10's. The slab is periodic in its plane, so two bonded atoms may be printed a cell apart.", "the path's start": "O58 3.64 1.51 11.73; O80 2.17 3.56 12.39; Si82 3.48 2.71 12.78; O86 4.78 3.66 12.81; F102 3.29 2.13 14.23; Sn105 4.27 4.36 16.73; C106 3.13 5.60 15.37; H107 2.09 5.64 15.70; H108 3.53 6.61 15.38; H109 3.15 5.22 14.35; C110 6.11 3.70 15.80; H111 5.93 2.85 15.15; H112 6.54 4.51 15.21; H113 6.82 3.42 16.57; C114 4.78 5.57 18.43; H115 3.88 5.99 18.87; H116 5.28 4.96 19.19; H117 5.44 6.38 18.14; C118 3.09 2.67 17.35; H119 2.85 2.74 18.41; H120 2.16 2.63 16.78; H121 3.63 1.74 17.17", "the saddle": "O58 3.73 1.77 11.66; O80 2.10 3.47 12.42; Si82 3.47 2.78 13.04; O86 4.90 3.60 12.87; F102 3.32 1.37 13.94; Sn105 3.50 1.94 16.27; C106 3.16 3.87 14.74; H107 2.20 3.86 15.28; H108 3.97 4.20 15.40; H109 3.03 4.78 14.14; C110 5.50 1.33 15.93; H111 5.51 0.33 15.50; H112 5.95 2.02 15.21; H113 6.07 1.35 16.86; C114 3.34 3.30 17.94; H115 2.38 3.82 17.91; H116 3.40 2.72 18.86; H117 4.15 4.03 17.92; C118 1.84 0.61 16.27; H119 1.57 0.35 17.30; H120 0.99 1.11 15.79; H121 2.10 -0.28 15.70", "the path's end": "O58 3.64 1.60 11.67; O80 2.12 3.58 12.40; Si82 3.43 2.73 12.85; O86 4.72 3.73 12.85; F102 0.96 -0.94 14.56; Sn105 1.10 -2.10 16.13; C106 3.21 1.95 14.49; H107 2.39 1.23 14.47; H108 4.11 1.43 14.79; H109 2.98 2.71 15.25; C110 2.65 -1.10 17.22; H111 3.57 -1.13 16.63; H112 2.36 -0.07 17.38; H113 2.83 -1.58 18.18; C114 -0.86 -1.96 16.95; H115 -1.56 -2.52 16.32; H116 -0.90 -2.37 17.96; H117 -1.16 -0.91 16.98; C118 1.60 -4.00 15.28; H119 1.19 -4.81 15.88; H120 1.15 -4.03 14.29; H121 2.68 -4.12 15.20"}, "run_times": ["search for a molecule's low forms with the learned potential OrbMol-v2, 2 runs (14 to 17 atoms): 22 to 56 s each on 8 vCPUs (AMD EPYC, Intel Xeon).", "search for the step's paths with the learned potential PET-MAD and D3(BJ) (121 atoms): 2,980 s on 16 vCPUs (Intel Xeon).", "r²SCAN+rVV10 relaxation, with the learned potential PET-MAD choosing the steps, 7 runs (104 to 121 atoms): 36 to 140 s each on 16 vCPUs (AMD EPYC, Intel Xeon).", "r²SCAN+rVV10 single point, with a search for lower electronic states, 10 runs (104 to 121 atoms): 45 to 139 s each on 16 vCPUs (AMD EPYC, Intel Xeon, Intel Xeon 6975P-C).", "r²SCAN+rVV10 relaxation of a molecule in the DFT code, with the learned potential PET-MAD choosing the steps, 3 runs (14 to 17 atoms): 30 to 174 s each on 8 vCPUs (AMD EPYC, Intel Xeon).", "r²SCAN+rVV10 single point of a molecule in the DFT code, with a search for lower electronic states, 5 runs (14 to 17 atoms): 35 to 160 s each on 8 vCPUs (AMD EPYC, AMD EPYC 9755, Intel Xeon).", "r²SCAN+rVV10 search for saddles and their ends in the DFT code, with the learned potential PET-MAD choosing the steps (121 atoms): 1,019 s on 16 vCPUs (Intel Xeon).", "rev-vdW-DF2 single point of a molecule in the DFT code, with a search for lower electronic states, 4 runs (14 to 17 atoms): 29 to 119 s each on 8 vCPUs (AMD EPYC, AMD EPYC 9755, Intel Xeon).", "RPBE single point of a molecule in the DFT code, with a search for lower electronic states, 4 runs (14 to 17 atoms): 22 to 65 s each on 8 vCPUs (AMD EPYC 9755, Intel Xeon).", "HSE06-D3(BJ) single point of a molecule in the DFT code, with a search for lower electronic states, 2 runs (14 to 17 atoms): 38 to 59 s each on 8 vCPUs (AMD EPYC, Intel Xeon).", "ωB97M-V single point of a molecule in the DFT code, with a search for lower electronic states, 2 runs (14 to 17 atoms): 343 to 426 s each on 8 vCPUs (Intel Xeon).", "rev-vdW-DF2 single point, with a search for lower electronic states, 3 runs (104 to 107 atoms): 32 to 52 s each on 16 vCPUs (AMD EPYC).", "RPBE single point, with a search for lower electronic states, 3 runs (104 to 107 atoms): 19 to 46 s each on 16 vCPUs (AMD EPYC).", "HSE06-D3(BJ) single point, with a search for lower electronic states, 2 runs (104 to 107 atoms): 16 to 18 s each on one H200.", "ωB97M-V single point, with a search for lower electronic states, 2 runs (104 to 107 atoms): 29 to 31 s each on one H200.", "rev-vdW-DF2 single points on 4 structures in the DFT code, with a search for lower electronic states (121 atoms): 247 s on 16 vCPUs (AMD EPYC).", "RPBE single points on 4 structures in the DFT code, with a search for lower electronic states (121 atoms): 96 s on 16 vCPUs (AMD EPYC).", "HSE06-D3(BJ) single points on 4 structures in the DFT code, with a search for lower electronic states (121 atoms): 57 s on one H100.", "ωB97M-V single points on 4 structures in the DFT code, with a search for lower electronic states (121 atoms): 128 s on one H100.", "r²SCAN+rVV10 force constants by finite differences in the DFT code, 5 runs (104 to 121 atoms): 197 to 1,272 s each on 16 vCPUs (AMD EPYC).", "r²SCAN+rVV10 force constants by finite differences in the DFT code, 2 runs (14 to 17 atoms): 193 to 495 s each on 8 vCPUs (AMD EPYC 9755, Intel Xeon).", "search for bound states with the learned potential PET-MAD and D3(BJ) (121 atoms): 397 s on 16 vCPUs (AMD EPYC).", "HSE06-D3(BJ) single point, with a search for lower electronic states (104 atoms): 127 s on 16 vCPUs (AMD EPYC).", "ωB97M-V single point, with a search for lower electronic states (104 atoms): 360 s on 16 vCPUs (AMD EPYC).", "search for low forms with the learned potential PET-MAD and D3(BJ) (107 atoms): 985 s on 16 vCPUs (Intel Xeon).", "r²SCAN+rVV10 relaxation of a molecule in the DFT code, with the learned potential OrbMol-v2 choosing the steps, 2 runs (14 to 17 atoms): 38 to 69 s each on 16 vCPUs (AMD EPYC, Intel Xeon).", "HSE06-D3(BJ) single point of a molecule in the DFT code, with a search for lower electronic states, 2 runs (14 to 17 atoms): 37 to 43 s each on 16 vCPUs (AMD EPYC, Intel Xeon).", "ωB97M-V single point of a molecule in the DFT code, with a search for lower electronic states, 2 runs (14 to 17 atoms): 141 to 197 s each on 16 vCPUs (AMD EPYC, Intel Xeon).", "single points of a molecule or a capped cluster in HSE06-D3(BJ), ωB97M-V, r²SCAN+rVV10, in a triple-zeta basis, in the DFT code, 7 runs (8 to 25 atoms): 5 to 62 s each on 8 vCPUs (AMD EPYC, AMD EPYC 9755, Intel Xeon).", "CCSD(T) of a molecule or a capped cluster in a triple-zeta basis, with MP2 in a quadruple-zeta one, in the DFT code, 4 runs (8 to 17 atoms): 16 to 149 s each on 8 vCPUs (AMD EPYC, AMD EPYC 9755, Intel Xeon).", "CCSD(T) of a molecule or a capped cluster in a triple-zeta basis, with MP2 in a quadruple-zeta one, in the DFT code, 3 runs (25 atoms): 81 to 115 s each on 32 vCPUs (AMD EPYC, Intel Xeon)."]}